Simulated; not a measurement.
{"material": "amorphous Al₉₅Ta₅ oxide", "nominal_atomic_percent": {"Al": 37.25, "O": 60.78, "Ta": 1.96}, "how_its_cells_were_made": "The learned potential PET-MAD-S 1.6 cooled 6 melts of about 102 atoms (starting temperature 3200 to 3500 K) at 69 to 78 K/ps, with its pressure corrected to DFT's, to 45% of their starting temperature, and then to 300 K in a few ps. VASP, in r²SCAN+rVV10 without spin, then relaxed each glass's atoms and volume at 0 K. Springs kept the hot anions from pairing. So fast a quench leaves more disorder than a real glass has, and the composition may really crystallise or unmix.", "cell": "Number 2 of 6. One cell's values scatter about the glass's.", "atoms_in_the_cell": {"Al": 38, "O": 62, "Ta": 2}, "structure": {"method": "A learned potential's quench, last relaxed in r²SCAN+rVV10 by our DFT code.", "cubic_cell_side_angstrom": 10.308, "positions_angstrom": {"Al": [[4.32, 0.16, 2.6], [2.32, 9.13, 6.21], [2.45, 6.71, 1.7], [9.75, 3.33, 8.61], [3.45, 2.61, 9.32], [6.67, 2.37, 9.07], [2.27, 0.49, 0.33], [5.0, 5.95, 6.14], [9.26, 2.61, 3.51], [1.54, 1.32, 7.54], [6.1, 2.76, 1.9], [8.94, 0.44, 8.18], [8.78, 3.63, 1.01], [1.46, 5.52, 9.71], [0.17, 7.78, 7.96], [8.78, 6.61, 10.16], [0.52, 7.52, 4.03], [7.15, 4.35, 4.83], [4.15, 10.28, 8.29], [6.73, 5.58, 1.97], [9.98, 0.43, 5.1], [8.1, 8.49, 6.15], [5.04, 1.86, 4.84], [1.52, 3.52, 1.45], [2.52, 4.27, 6.99], [2.28, 4.87, 4.37], [1.14, 9.66, 2.64], [2.18, 1.95, 3.98], [9.56, 9.55, 0.24], [5.24, 4.96, 9.82], [3.67, 7.7, 3.91], [3.17, 7.15, 8.48], [5.42, 9.1, 5.51], [7.13, 0.16, 0.68], [6.11, 7.7, 8.57], [10.08, 4.79, 5.69], [7.52, 5.1, 7.76], [7.37, 1.37, 5.95]], "O": [[2.47, 0.53, 2.88], [5.92, 0.5, 5.56], [6.4, 2.88, 5.39], [6.34, 5.03, 3.53], [1.89, 8.11, 7.6], [6.6, 7.36, 2.02], [7.27, 8.71, 4.58], [4.38, 8.65, 9.03], [3.71, 4.27, 9.65], [3.38, 1.96, 5.21], [3.95, 9.62, 6.67], [5.48, 6.67, 10.18], [10.3, 6.55, 9.25], [4.77, 6.52, 7.8], [8.96, 8.01, 0.83], [1.26, 3.86, 5.84], [2.63, 6.98, 10.17], [4.85, 7.37, 5.18], [6.32, 1.75, 0.45], [6.61, 9.03, 9.91], [8.9, 4.07, 4.6], [6.74, 5.43, 6.21], [2.54, 2.73, 7.81], [8.5, 0.52, 9.9], [1.31, 7.91, 2.39], [4.39, 9.41, 4.0], [5.91, 9.76, 1.89], [8.3, 5.35, 1.02], [10.26, 9.39, 3.96], [2.17, 5.62, 8.03], [1.59, 5.25, 1.2], [10.21, 1.74, 7.99], [9.9, 9.25, 8.75], [9.14, 7.17, 3.43], [1.21, 0.21, 6.22], [5.78, 4.33, 1.1], [8.78, 10.14, 6.44], [9.15, 4.46, 7.31], [2.12, 8.18, 4.79], [6.28, 4.11, 8.62], [2.25, 3.51, 3.15], [8.36, 3.16, 9.67], [10.17, 3.08, 1.93], [4.85, 1.57, 8.73], [7.52, 1.58, 7.71], [9.49, 7.47, 6.5], [3.96, 7.76, 2.08], [0.46, 1.74, 4.15], [3.77, 10.04, 0.84], [3.02, 6.09, 3.36], [8.44, 10.1, 1.93], [0.62, 3.92, 9.7], [3.64, 4.88, 5.75], [7.8, 2.91, 2.36], [8.5, 1.4, 4.62], [0.75, 5.88, 4.68], [5.07, 1.81, 3.01], [7.62, 6.57, 8.75], [6.56, 8.51, 7.03], [0.77, 10.14, 0.95], [2.45, 0.42, 8.84], [2.48, 2.23, 0.51]], "Ta": [[5.03, 8.42, 0.69], [7.98, 8.42, 2.79]]}}, "density": {"method": "The volume that VASP's r²SCAN+rVV10 gave after the learned potential's quench.", "known_error": "It was 4% from the measured density (root mean square) in 45 oxide glasses and dense films.", "g_per_cm3": 3.61}, "thermal_conductivity": {"method": "Calculated by the harmonic theory of Allen and Feldman, in r²SCAN+rVV10 without spin, by our plane-wave PAW DFT code. That relaxed the cell's atoms again at its volume, to 0.003 eV/Å, and found its force constants by perturbation theory, at 500 eV and Γ. They were interpolated to 4×4×4 wavevectors, with the long-ranged forces of the Born charges. A mode's diffusivity sums its couplings to the others by the heat flux, and we gave that sum's delta function a Gaussian's standard deviation of 1.5 meV, which is four spacings of the lower half of the modes. The modes have Bose–Einstein statistics, and the structure is frozen at every temperature. Anharmonicity, the long free paths of sound waves, any electrons' heat and a film's interfaces are left out.", "known_error": "It usually reads low, and it failed its check on films. For about 55 bulk oxide glasses at room temperature, it gave a median 0.8 of the measured value, and 0.65 to 1.1 for eight in ten. About a quarter of those were measured as diffusivities, which we multiplied by our own heat capacities. For 19 oxide and nitride films the median was 0.8 too, but that range was 0.5 to 1.6, and it predicted the changes between one laboratory's films no better than assuming none. In–Zn and In–Ga–Zn oxides read 0.45 to 0.75, and no oxide of Hf or Zr could be checked. Other temperatures are nearly unchecked, and the cold values can be much lower still, as Si₃N₄'s was at 100 K.", "at_300_k_w_per_m_k": 1.44, "along_x_y_and_z_at_300_k_w_per_m_k": [1.46, 1.37, 1.51], "by_temperature_w_per_m_k": {"100 K": 0.528, "150 K": 0.856, "200 K": 1.11, "250 K": 1.3, "300 K": 1.44, "400 K": 1.63, "500 K": 1.73, "600 K": 1.8}}, "dielectric_response": {"method": "Perturbation theory in r²SCAN+rVV10 by our DFT code, on a shifted 2×2×2 mesh, with the ions' part from the harmonic modes at Γ. One soft mode can dominate that part in a cell.", "known_error": "These weren't themselves checked against measurements. In 356 oxide cells both constants were a median 2% above those of a method in VASP, whose static constant erred by about 25% against measured oxides. That one was 1.6 to 1.8 times too high for five of nine films with much La or Zr, and only 0.4 to 0.6 of the four highest measured constants, those of Nb₂O₅, SrTa₂O₆, LaLuO₃ and a bismuth borate.", "electronic_dielectric_constant": 2.94, "static_dielectric_constant": 9.04, "mean_born_charges_e": {"Al": 2.8, "O": -1.88, "Ta": 5.03}}, "run_times": ["r²SCAN+rVV10 relaxation, perturbation theory with a field and Allen–Feldman sums in our DFT code (102 atoms): 353 s on 16 vCPUs (AMD EPYC)."]}